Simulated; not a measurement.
{"formula": "HfNi", "space_group": "Cmcm", "property": "phonon spectrum", "method": {"name": "harmonic phonons by finite displacements in r²SCAN", "program": "The DFT code for the forces and phonopy 4.13 for the interpolation, with our own scripts for the force constants and sums", "known_error": "In our tests on crystals that r²SCAN makes metals without moments, the entropy at 298 K was typically 2% from the measured one and at worst 13% too low (13 crystals), the highest optical frequency at Γ, without any longitudinal shift, typically 4% and at worst 14% (14), and the zone's boundary wasn't tested."}, "notes": ["The force constants are from frozen waves at 21 distinct wavevectors, on a superlattice that is at least 12 Å across.", "The electrons are smeared by 0.15 eV, which weakens any anomaly that comes from the Fermi surface.", "The sums over the modes are given whether or not the crystal survives to each temperature, and leave out anharmonicity, thermal expansion and the electrons' part.", "The k-points can move a metal's low modes far: in our tests a denser mesh raised one by half in one metal, and made a large imaginary one real in another.", "An instability that the Fermi surface causes between the calculated wavevectors could be missed, as could a weak one to a uniform strain.", "The Debye temperature is that of a Debye spectrum with the same mean frequency, and can lie far from the usual one, which rests on the sound waves.", "The dispersion's lines are in the reciprocal axes of the conventional cell, and run from Γ up to the wave that doubles the primitive cell. A point with * is interpolated, which is least sure for the lowest branches, and can make a real mode imaginary.", "Wavevectors q are in the reciprocal axes of the conventional cell. After ≡ comes the shortest equivalent one.", "The values leave out spin–orbit coupling."], "structure": {"cell": {"a": 3.214, "b": 9.832, "c": 4.046}, "sites": [["Hf", "4c", 0, 0.1395, 0.25], ["Ni", "4c", 0, 0.4163, 0.25]], "relaxed_in": "r²SCAN", "starting_structure": "a calculated one from the Materials Project"}, "values": {"has_imaginary_modes": false, "highest_frequency_cm-1": 241, "optical_frequencies_at_gamma_cm-1": [93, 114, 136, 164, 182, 182, 184, 208, 228], "frequencies_at_zone_boundary_cm-1": {"q = (1, 0, 0) ≡ (0, 1, 0)": [27, 74, 79, 88, 117, 129, 173, 178, 184, 199, 205, 233], "q = (1/2, 1/2, 1/2)": [37, 37, 109, 109, 142, 142, 170, 170, 173, 173, 220, 220], "q = (1, 0, 1/2) ≡ (0, 1, 1/2)": [74, 74, 94, 94, 146, 146, 160, 160, 179, 179, 240, 240], "q = (1/2, 1/2, 0)": [91, 91, 107, 117, 141, 150, 164, 172, 174, 175, 208, 222], "q = (0, 0, 1/2)": [99, 99, 100, 100, 124, 124, 168, 168, 180, 180, 234, 234]}, "dispersion_cm-1": {"(ζ, 0, 0)": {"ζ = 0": [0, 0, 0, 93, 114, 136, 164, 181, 182, 184, 208, 228], "ζ = 1/4*": [36, 67, 96, 120, 121, 122, 161, 169, 180, 181, 207, 224], "ζ = 1/2": [91, 96, 107, 116, 132, 150, 165, 170, 171, 173, 210, 221], "ζ = 3/4*": [87, 96, 96, 104, 132, 132, 169, 172, 176, 190, 207, 229], "ζ = 1": [27, 74, 79, 88, 117, 129, 173, 178, 184, 199, 205, 233]}, "(0, ζ, 0)": {"ζ = 0": [0, 0, 0, 93, 114, 136, 164, 181, 182, 184, 208, 228], "ζ = 1/4*": [4, 23, 37, 91, 112, 137, 170, 180, 181, 185, 208, 229], "ζ = 1/2": [12, 45, 72, 86, 107, 138, 177, 179, 184, 185, 207, 231], "ζ = 3/4*": [22, 65, 78, 98, 101, 135, 174, 178, 185, 195, 206, 232], "ζ = 1": [27, 74, 79, 88, 117, 129, 173, 178, 184, 199, 205, 233]}, "(0, 0, ζ)": {"ζ = 0": [0, 0, 0, 93, 114, 136, 164, 181, 182, 184, 208, 228], "ζ = 1/8*": [28, 29, 43, 96, 116, 133, 164, 183, 184, 184, 209, 229], "ζ = 1/4": [55, 56, 81, 103, 122, 126, 163, 182, 184, 184, 216, 233], "ζ = 3/8*": [80, 81, 106, 109, 115, 126, 164, 176, 181, 182, 227, 235], "ζ = 1/2": [99, 99, 100, 100, 124, 124, 168, 168, 180, 180, 234, 234]}}, "density_of_states": {"bin_width_cm-1": 20, "percent_of_modes": [0, 1, 4, 7, 9, 13, 12, 3, 26, 7, 6, 11, 0]}, "mean_frequency_cm-1": 145, "mean_frequency_by_element_cm-1": {"Hf": 112, "Ni": 179}, "debye_temperature_of_the_mean_frequency_K": 279, "widest_gap_cm-1": 7, "branch_groups": [{"branches": 6, "range_cm-1": [0, 152], "kinetic_energy_percent": {"Hf": 88, "Ni": 12}}, {"branches": 4, "range_cm-1": [159, 199], "kinetic_energy_percent": {"Ni": 84, "Hf": 16}}, {"branches": 2, "range_cm-1": [205, 241], "kinetic_energy_percent": {"Ni": 96}}], "zero_point_energy_meV_per_atom": 27.0, "vibrational_free_energy_meV_per_atom": {"50 K": 26, "100 K": 22, "200 K": 1, "298 K": -32, "600 K": -175, "1000 K": -425}, "vibrational_entropy_J_per_K_mol_atoms": {"50 K": 4.0, "100 K": 13.0, "200 K": 27.1, "298 K": 36.4, "600 K": 53.4, "1000 K": 66.1}, "isochoric_heat_capacity_J_per_K_mol_atoms": {"50 K": 8.3, "100 K": 17.3, "200 K": 22.6, "298 K": 23.8, "600 K": 24.7, "1000 K": 24.8}, "isochoric_specific_heat_at_298_K_J_per_g_K": 0.201, "mean_on_site_force_constant_N_per_m": {"Hf": 146, "Ni": 117}, "rms_displacement_along_one_axis_at_298_K_Å": {"Hf": 0.076, "Ni": 0.084}, "rms_displacement_along_one_axis_at_0_K_Å": {"Hf": 0.031, "Ni": 0.043}, "rms_displacement_by_axis_at_298_K_Å": {"Hf": {"a": 0.073, "b": 0.073, "c": 0.082}, "Ni": {"a": 0.101, "b": 0.078, "c": 0.071}}}, "ground_state": {"method": "r²SCAN", "program": "dft", "energy_above_hull_meV_per_atom": 0, "magnetic_order": "none"}, "notes_on_the_results": {"notes": ["The zone's boundary is listed only where a wave doubles the cell. The softest mode there has 72% of its kinetic energy on Hf and 28% on Ni, and moves the atoms mostly along a."]}, "run_times": {"this_property": ["r²SCAN single point (4 atoms, 3,072 k-points): 29 s on 4 vCPUs (AMD EPYC).", "r²SCAN single point, 70 runs: from 19 s (4 atoms, 3,072 k-points) to 5.4 min (16 atoms, 768 k-points) on 16 vCPUs, summing to 2.8 h.", "phonopy, phonon spectrum and thermal properties from given force constants (4 atoms): 1 s on 4 vCPUs (Intel Xeon).", "phonopy, phonon density of states from given force constants (4 atoms): 1 s on 4 vCPUs (Intel Xeon).", "phonopy, phonon dispersion from given force constants (4 atoms): 1 s on 4 vCPUs (Intel Xeon).", "Together these used 45 vCPU-hours."]}}